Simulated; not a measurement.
{"formula": "NaLiPbF6", "space_group": "P-31c", "property": "orbital make-up of the electronic states", "method": {"name": "r²SCAN, with Löwdin's projections of the states", "program": "our DFT code", "known_error": "In our tests on 61 crystals, our DFT code and VASP agreed within 0.05 eV on a centre and 1 point on a share nine times in ten, but another choice of orbitals often changes a share by 10 to 60% of itself, and typically moves a centre by 0.1 eV, or by 0.3 for an early metal's d and 0.7 for a metal's p."}, "notes": ["Our DFT code projects the states on free atoms' orbitals, made orthogonal by Löwdin's method, and our own script averages over energy, so counts and shares are approximate.", "A shell's centre is the mean energy of the middle 80% of its filled states, over all its element's atoms, and its marks are the means around their 10% and 90% points. Its count includes its share of the bonds, so a formally empty shell has one too.", "What a shell has below the lowest energy that is counted, as in the 2s bands of N, O and F, is left out, so its count can be short.", "Energies are from the valence-band top, and states are counted down to −12 eV, or −17 for Pb 6s. A shell may have gaps between its marks, so its centre is a mean and needn't be a level. Weight in a distant band can pull a mark far out, and the centre too.", "The shares of the highest filled and the lowest empty state are means over any states that are degenerate with them. Those within 0.3 eV can differ, since a flatter band nearby can outweigh that state.", "The rest of the states lies in shells that aren't named, such as most elements' outer s, or in no orbital, as between the atoms. Most metals' empty p shells aren't projected on, so their neighbours' counts and shares take in part of that weight.", "These states are calculated without spin–orbit coupling, which would split Pb 6p.", "The remaining notes are on the crystal's structure and ground state.", "The gap of a halide in r²SCAN is typically 25 to 35% too narrow, by our tests."], "values": {"filled_shells": {"Pb 6s": {"electrons_per_atom": 0.8, "centre_eV": -5.48, "lower_mark_eV": -5.5, "upper_mark_eV": -5.4}, "Pb 6p": {"electrons_per_atom": 0.7, "centre_eV": -2.34, "lower_mark_eV": -2.6, "upper_mark_eV": -1.5}, "F 2p": {"electrons_per_atom": 5.6, "centre_eV": -0.91, "lower_mark_eV": -2.5, "upper_mark_eV": -0.1}}, "shares_within_0.3_eV_of_the_valence_band_top_percent": {"F 2p": 98, "the rest": 2}, "shares_within_0.3_eV_of_the_conduction_band_bottom_percent": {"F 2p": 39, "Pb 6s": 38, "the rest": 24}, "shares_of_the_highest_filled_state_percent": {"F 2p": 99, "the rest": 1}, "shares_of_the_lowest_empty_state_percent": {"F 2p": 36, "Pb 6s": 35, "the rest": 29}}, "structure": {"cell": {"a": 5.356, "c": 9.72}, "sites": [["Na", "2b", 0, 0, 0], ["Li", "2c", "1/3", "2/3", 0.25], ["Pb", "2d", "2/3", "1/3", 0.25], ["F", "12i", 0.0068, 0.3579, 0.1363]], "relaxed_in": "r²SCAN", "starting_structure": "a calculated one from the Alexandria database"}, "ground_state": {"method": "r²SCAN", "program": "our DFT code", "energy_above_hull_meV_per_atom": 22, "magnetic_order": "none"}, "run_times": {"this_property": ["Our DFT code, r²SCAN single point with density of states (18 atoms, 108 k-points, 864-point k-mesh for the density of states): 17 s on 16 vCPUs (Intel Xeon)."]}}